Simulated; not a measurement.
{"formula": "GaAlAs2", "space_group": "P-4m2", "property": "large polarons", "method": {"name": "r²SCAN, by Fröhlich's model and Feynman's solution of it, from the band masses, the Born charges and the vibrations at Γ", "program": "dft", "known_error": "In our tests on six simple semiconductors and halides, the electrons' coupling lay within 20% of the value that follows from measurements in five (listed by Devreese, arXiv:cond-mat/0004497) and was half of it in CuCl (whose measured phonon we took from memory), and holes, edges of d or f bands and compounds of Pb, Bi or Po weren't tested."}, "notes": ["Spin–orbit coupling is left out. Where an edge is made of the levels of As, other than s levels, it can change that carrier's mass severalfold, and the other values change with the mass.", "Masses are in electron masses, at the polar phonons' energy from each band edge, and α is the Fröhlich coupling. The model leaves out short-range forces, which can trap a carrier whatever its α.", "The remaining notes are on the crystal's structure and ground state.", "The gap in r²SCAN is typically 20 to 30% too narrow, by our tests."], "caution": "Some of these results are doubtful; see the notes after them.", "structure": {"cell": {"a": 4.014, "c": 5.667}, "sites": [["Ga", "1a", 0, 0, 0], ["Al", "1c", 0.5, 0.5, 0.5], ["As", "2g", 0, 0.5, 0.2506]], "relaxed_in": "r²SCAN", "starting_structure": "a calculated one from the Open Quantum Materials Database"}, "values": {"electron_frohlich_coupling": 0.134, "electron_polaron_binding_meV": 5.4, "electron_polaron_mass_m_e": 0.17, "hole_frohlich_coupling": 0.23, "hole_polaron_binding_meV": 9.3, "hole_polaron_mass_m_e": 0.48, "mean_longitudinal_polar_phonon_meV": 40}, "ground_state": {"method": "r²SCAN", "program": "dft", "energy_above_hull_meV_per_atom": 4, "magnetic_order": "none"}, "notes_on_the_results": {"notes": ["ε∞ is 9.74 and ε₀ is 11.7, and 1/ε∞ − 1/ε₀, as a mean over directions, is 0.0176. The longitudinal polar modes that screen most lie between 32 and 48 meV.", "Electrons, at R: the conductivity mass is 0.17, and α uses ⟨√m⟩² = 0.17. Summed over the polar modes, α is 0.13, and with a mean phonon of 40 meV the length √(ħ/2mω) is 23.6 Å. The polaron is bound by 5.4 meV, and its mass is 0.17. Another valley at Γ, 0.08 eV further from the gap, is left out.", "Holes, at Γ: the conductivity mass is 0.47, and α uses ⟨√m⟩² = 0.50, over 3 bands. Summed over the polar modes, α is 0.23, and with a mean phonon of 40 meV the length √(ħ/2mω) is 13.8 Å. The polaron is bound by 9.3 meV, and its mass is 0.48. By direction and band, the masses run from about 0.10 to 2.1 or more, so one mass stands for them only roughly.", "Each band within 0.12 eV of an edge is calculated out to 0.4 Å⁻¹ from it, and interpolated smoothly between the calculated directions. The conductivity mass is from the carriers' mean squared speed in those bands, by Boltzmann's weights. Their kT is set to two fifths of the phonons' energy, so that a parabolic band's current would be carried at that energy.", "For the coupling and the range of masses, a band is taken as a parabola in each direction, which understates α and the polaron's mass where it flattens further out. Where it doesn't reach the phonons' energy, the parabola is fitted where it comes nearest to that, and is rough. In the coupling, a split-off band counts by its Boltzmann factor at 300 K, or is left out if it's over 0.04 eV away and flat in some direction. A polaron's mass is the conductivity mass times the factor that Feynman's whole solution gives for the ellipsoid that best fits its band.", "With so narrow a calculated gap, ε∞ and a light band's mass can be far off, and the polarons' values with them."]}, "run_times": {"this_property": ["r²SCAN DFPT Γ-point phonons, permittivity and Born charges with their ground state (4 atoms, 150 k-points, 1,152-point k-mesh for the field's response in a reduced basis): 2.3 min on 4 vCPUs (AMD EPYC).", "r²SCAN single point with band energies, 5 runs (4 atoms, 96 k-points): from 2 s (bands at 3 k-points) to 8 s (bands at 49 k-points) on 4 vCPUs (AMD EPYC), summing to 27 s.", "Together these used 11 vCPU-minutes."]}}